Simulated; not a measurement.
{"reaction": "AlH2(NHtBu) → AlH2 + NHtBu", "what": "Loss of NHtBu from (tert-butylamido)dihydridoaluminium as a radical, in the gas", "ligands": {"NHtBu": "tert-butylamido"}, "about": "Each species is calculated as one uncharged molecule in vacuum, in its lowest form found, whatever its form in a real solid, liquid or vapour. Molecules are chosen to fill series, and some have never been made.", "series": ["Loss of NHtBu from MH2(NHtBu) as a radical, in the gas", "Loss of X from AlH2X as a radical, in the gas", "Loss of NHtBu from Al(NHtBu)Z2 as a radical, in the gas"], "method": {"program": "The DFT code, in Gaussian basis sets, with all electrons and scalar relativity (X2C).", "structures": "Shapes, conformers and spins were searched with the learned potential OrbMol-v2. The lowest few of each spin were then relaxed in PBE0-D3(BJ), which also gave the harmonic vibrations. That used x2c-TZVPPall on C and H, and the energies' basis on other atoms.", "energies": "Single points on those structures, each with a search for lower electronic states, in x2c-TZVPPall (quadruple zeta from K on) with added diffuse functions, and with no counterpoise correction. Open shells are unrestricted, and so is a singlet where that lowers it. Each species has the spin that is lowest in ωB97M-V, which is the main method. ωB97M(2) is a double hybrid.", "CCSD(T)": "On restricted Hartree–Fock orbitals, in x2c-TZVPPall, plus MP2's change on going to x2c-QZVPPall with added diffuse functions. Hf to Hg instead have cc-pwCVTZ-PP and cc-pwCVQZ-PP, with core potentials. The valence is correlated, with any shells just under it, and the rest is frozen. It isn't extrapolated to a complete basis.", "thermal_terms": "An ideal gas at 1 bar, of rigid rotors with PBE0-D3(BJ)'s unscaled harmonic vibrations. The entropy of modes under about 100 cm⁻¹ is damped by Grimme's formula. Only one conformer counts, so entropies and free energies of floppy molecules are rough. All the methods share these terms, and the spin–orbit shift.", "charges_and_bond_orders": "Intrinsic charges and spin populations come from the DFT code's own form of intrinsic atomic orbitals, and bond orders are Wiberg–Mayer indices in similar orbitals.", "spin_orbit_coupling": "Only degenerate radicals' first-order lowering is counted, from their PBE0 orbitals, or for a free atom from the DFT code's built-in PBE atom."}, "check_against_measurements": "This reaction counts as unchecked, as the check had too few cases like it. On 36 measured main-group bond enthalpies (nearly all to H, halogens or alkyls, and none of them to Ga or In), ωB97M-V is off by a mean of 10 kJ/mol (3.1%), and passes the marks that were set beforehand.", "check_of_the_search": "Of 139 random reactions that were searched again, with 2.5 times the effort and other random starts, 0 of 263 species and 2 of 32 saddles came out over 4 kJ/mol lower. The largest fall in a barrier was 41 kJ/mol (13%). The reaction enthalpies moved by a mean of 0.1 kJ/mol (0.04%). That leaves out 1 whose repeat hadn't ended.", "products_less_reactants": {"enthalpy_at_298_K_kJ_per_mol": {"ωB97M-V": 435.1, "PBE0-D3(BJ)": 407.6, "r²SCAN-D4": 402.1, "ωB97M(2)": 434.2, "CCSD(T)": 429.8}, "agreement": "The 5 values agree on its sign. They span 33 kJ/mol, or 8% of ωB97M-V's.", "its_parts_kJ_per_mol": {"ωB97M-V electronic energy": 450.7, "spin–orbit shift": 0.0, "PBE0-D3(BJ) zero-point energy": -20.5, "heating to 298 K": 4.9}, "PBE0-D3(BJ)_entropy_at_298_K_J_per_mol_K": 176, "ωB97M-V_Gibbs_energy_at_1_bar_kJ_per_mol": {"298 K": 383, "500 K": 346, "700 K": 310}, "D3(BJ)_dispersion's_part_of_PBE0's_value_kJ_per_mol": 8.5}, "the_broken_bond_in_PBE0-D3(BJ)": {"ligand": "NHtBu", "distances_Å": {"Al–N": 1.77}, "bond_order": 1.03, "relaxed_force_constant_N_per_m": 385, "ligand's_intrinsic_charge_e": -0.34, "ligand's_Bader_charge_e": -0.79, "electronic_energy_to_part_the_unrelaxed_fragments_kJ_per_mol": 426, "their_relaxation_afterwards_kJ_per_mol": {"the rest": -1, "the ligand": -3}}, "ceilings_on_the_rate": {"method": "A rough ceiling, as no path was searched: the equilibrium constant, times the rate at which the two products would rejoin if every collision of hard spheres 5 Å across did so, and at most kT/h. A barrier to rejoining, a change of spin or the need to line up makes the real rate lower, perhaps by powers of ten. It's the forward rate alone, in the high-pressure limit, so a small molecule at a reactor's pressure can be far slower, and a surface far faster. The rates aren't checked against measurements, and an error of 10 kJ/mol changes one 8-fold at 300 °C. The methods share their entropies, whose error can be tenfold too, and isn't in the spread.", "200 °C": {"log10_of_the_rate_per_s": {"ωB97M-V": -28.8, "PBE0-D3(BJ)": -25.8, "r²SCAN-D4": -25.2, "ωB97M(2)": -28.8, "CCSD(T)": -28.3}, "spread_across_methods_in_powers_of_ten": 3.6, "in_ωB97M-V": {"set_by": "the products' parting", "ΔH_kJ_per_mol": 435, "log10_of_the_prefactor_of_exp(−ΔH/RT)_per_s": 19.1}}, "300 °C": {"log10_of_the_rate_per_s": {"ωB97M-V": -20.5, "PBE0-D3(BJ)": -18.0, "r²SCAN-D4": -17.5, "ωB97M(2)": -20.4, "CCSD(T)": -20.0}, "spread_across_methods_in_powers_of_ten": 3.0, "in_ωB97M-V": {"set_by": "the products' parting", "ΔH_kJ_per_mol": 434, "log10_of_the_prefactor_of_exp(−ΔH/RT)_per_s": 19.1}}, "400 °C": {"log10_of_the_rate_per_s": {"ωB97M-V": -14.6, "PBE0-D3(BJ)": -12.5, "r²SCAN-D4": -12.1, "ωB97M(2)": -14.6, "CCSD(T)": -14.2}, "spread_across_methods_in_powers_of_ten": 2.6, "in_ωB97M-V": {"set_by": "the products' parting", "ΔH_kJ_per_mol": 433, "log10_of_the_prefactor_of_exp(−ΔH/RT)_per_s": 19.0}}}, "species": [{"species": "AlH2(NHtBu)", "name": "(tert-butylamido)dihydridoaluminium", "formula": "C4H12AlN", "spin": "singlet", "starts_relaxed": {"by the learned potential": 32, "by DFT, until clearly higher": 2}, "in_PBE0-D3(BJ)": {"bonds_to_the_centre": [{"ligand": "H", "count": 2, "distances_Å": {"Al–H": 1.584}, "bond_order": 0.93, "relaxed_force_constant_N_per_m": 211, "ligand's_intrinsic_charge_e": -0.23}, {"ligand": "NHtBu", "count": 1, "distances_Å": {"Al–N": 1.77}, "bond_order": 1.03, "relaxed_force_constant_N_per_m": 385, "ligand's_intrinsic_charge_e": -0.34}], "angles_degrees": {"H–Al–H": [123], "H–Al–N": [115, 122]}, "centre's_charge_e": {"intrinsic": 0.8, "Bader": 2.28}, "dipole_moment_D": 1.35, "highest_filled_level_eV": -6.9, "orbital_gap_eV": 6.15, "zero_point_energy_kJ_per_mol": 398.9, "entropy_at_298_K_J_per_mol_K": 370, "strongest_harmonic_infrared_bands_[cm⁻¹,km/mol]": [[589, 225], [776, 195], [1271, 120], [1922, 183], [1935, 168]], "atoms_Å": "Al 0.000 0.000 0.000; H 1.448 -0.270 0.582; H -0.277 0.924 -1.252; C -3.181 -2.331 0.462; C -2.757 -0.885 0.718; C -3.187 -0.016 -0.454; C -3.424 -0.380 1.997; N -1.308 -0.821 0.866; H -4.266 -2.414 0.366; H -2.866 -2.975 1.286; H -2.721 -2.704 -0.454; H -2.728 -0.355 -1.385; H -4.270 -0.054 -0.576; H -2.900 1.027 -0.297; H -4.512 -0.435 1.923; H -3.140 0.656 2.190; H -3.114 -0.982 2.855; H -1.012 -1.388 1.650"}}, {"species": "AlH2", "name": "aluminium dihydride", "formula": "H2Al", "spin": "doublet", "⟨S²⟩_in_ωB97M-V": 0.751, "starts_relaxed": {"by the learned potential": 8, "by DFT, until clearly higher": 3}, "in_PBE0-D3(BJ)": {"bonds_to_the_centre": [{"ligand": "H", "count": 2, "distances_Å": {"Al–H": 1.601}, "bond_order": 0.94, "relaxed_force_constant_N_per_m": 193, "ligand's_intrinsic_charge_e": -0.22}], "angles_degrees": {"H–Al–H": [118]}, "centre's_charge_e": {"intrinsic": 0.43, "Bader": 1.45}, "centre's_intrinsic_spin_population": 0.88, "dipole_moment_D": 0.42, "highest_filled_level_eV": -5.61, "orbital_gap_eV": 3.4, "zero_point_energy_kJ_per_mol": 26.5, "entropy_at_298_K_J_per_mol_K": 214, "strongest_harmonic_infrared_bands_[cm⁻¹,km/mol]": [[760, 200], [1815, 93], [1857, 324]], "atoms_Å": "Al 0.000 0.000 0.000; H -0.313 0.909 1.281; H 1.532 -0.259 -0.386"}}, {"species": "NHtBu", "name": "tert-butylaminyl radical", "formula": "C4H10N", "smiles": "CC(C)(C)[NH]", "spin": "doublet", "⟨S²⟩_in_ωB97M-V": 0.754}], "run_times": ["search over shapes, conformers and spins, with the learned potential OrbMol-v2, 3 runs (3 to 18 atoms): 13 to 100 s each on 4 vCPUs (AMD EPYC).", "PBE0-D3(BJ) relaxations and vibrations, in the DFT code (18 atoms): 121 s on 8 vCPUs (AMD EPYC).", "single points in four functionals, with PBE0's charges and bond orders, in the DFT code (18 atoms): 99 s on 8 vCPUs (AMD EPYC).", "PBE0-D3(BJ) relaxations and vibrations, in the DFT code, 2 runs (3 to 15 atoms): 16 to 48 s each on 4 vCPUs (AMD EPYC).", "single points in four functionals, with PBE0's charges and bond orders, in the DFT code, 2 runs (3 to 15 atoms): 10 to 65 s each on 4 vCPUs (AMD EPYC).", "CCSD(T) in a triple-zeta basis, and MP2 in a quadruple-zeta one, in the DFT code, 2 runs (15 to 18 atoms): 124 to 133 s each on 16 vCPUs (AMD EPYC).", "CCSD(T) in a triple-zeta basis, and MP2 in a quadruple-zeta one, in the DFT code (3 atoms): 10 s on 4 vCPUs (AMD EPYC).", "PBE0-D3(BJ) single points of the two unrelaxed fragments, in the DFT code (15 atoms): 7 s on 4 vCPUs (AMD EPYC)."]}